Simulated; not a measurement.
{"formula": "Mg2Mn3VS8", "space_group": "C2/m", "property": "magnetic ordering temperature, exchange couplings and magnons", "method": {"name": "r²SCAN fit to collinear orders' energies, with a classical Monte Carlo", "program": "The DFT code and UppASD 6.0.2", "known_error": "On insulators in our tests, it came within a quarter of the measured ordering temperature for 8 of 17, and was mostly too high."}, "notes": ["The couplings are from the energies of collinear orders, with the relaxed crystal held. 43 runs were made, in cells of up to 28 atoms. The k-meshes have 36 to 72 points.", "The Curie–Weiss temperature is much rougher than an ordering temperature, and can have the wrong sign where couplings compete.", "A coupling's neighbours are the number of such pairs that an atom of its first site has, on average.", "For Cr, Mn, Fe and Ni, r²SCAN's couplings are about 1.2 to 2.2 times too strong (judging by Alaei et al., arXiv:2504.15764). Classical spins order too low, which partly hides that in the temperature.", "An element's sites are numbered as they come in the structure.", "The remaining notes are on the crystal's structure and ground state.", "r²SCAN can choose the wrong magnetic order, or give one to a crystal that really has none."], "caution": "Some of these results are doubtful; see the notes after them.", "values": {"curie_temperature_K": null, "mean_field_temperature_K": null, "curie_weiss_temperature_K": -17, "model_keeps_the_order": true, "magnon_bandwidth_meV": null, "mean_spins_with_what_they_induce_μB": {"Mn2": 4.0, "Mn1": 4.0, "V": 2.0}, "chief_couplings": [{"pair": "Mn1–V", "distance_Å": 3.49, "neighbours": 2, "spins": "opposed", "J_meV": 2.2}, {"pair": "Mn2–Mn2", "distance_Å": 3.51, "neighbours": 2, "spins": "parallel", "J_meV": -13.5}, {"pair": "Mn2–Mn2", "distance_Å": 7.43, "neighbours": 2, "spins": "parallel", "J_meV": 2.5}, {"pair": "Mn2–Mn2", "distance_Å": 7.43, "neighbours": 2, "spins": "parallel", "J_meV": 2.1}, {"pair": "Mn2–Mn2", "distance_Å": 7.44, "neighbours": 2, "spins": "parallel", "J_meV": 4.5}, {"pair": "Mn2–V", "distance_Å": 3.71, "neighbours": 2, "spins": "parallel", "J_meV": 14.1}, {"pair": "Mn2–V", "distance_Å": 6.2, "neighbours": 2, "spins": "parallel", "J_meV": 1.0}, {"pair": "Mn2–V", "distance_Å": 6.2, "neighbours": 2, "spins": "parallel", "J_meV": 0.8}, {"pair": "Mn2–Mn1", "distance_Å": 3.72, "neighbours": 2, "spins": "opposed", "J_meV": -10.5}, {"pair": "Mn2–Mn1", "distance_Å": 6.17, "neighbours": 2, "spins": "opposed", "J_meV": 1.1}, {"pair": "Mn1–Mn1", "distance_Å": 6.99, "neighbours": 2, "spins": "parallel", "J_meV": -3.2}, {"pair": "Mn1–Mn1", "distance_Å": 7.43, "neighbours": 4, "spins": "parallel", "J_meV": 1.6}, {"pair": "Mn1–Mn1", "distance_Å": 7.44, "neighbours": 4, "spins": "parallel", "J_meV": 3.2}, {"pair": "V–V", "distance_Å": 7.43, "neighbours": 4, "spins": "parallel", "J_meV": -3.4}]}, "structure": {"cell": {"a": 13.082, "b": 7.029, "c": 6.986, "beta": 122.07}, "sites": [["Mg", "4i", 0.3711, 0, 0.1139], ["Mn", "2a", 0, 0, 0], ["Mn", "4f", 0.25, 0.25, 0.5], ["V", "2c", 0, 0, 0.5], ["S", "4i", 0.2237, 0, 0.7061], ["S", "4i", 0.2413, 0, 0.2664], ["S", "8j", 0.0093, 0.2322, 0.253]], "relaxed_in": "r²SCAN", "starting_structure": "a calculated one from the Materials Project"}, "ground_state": {"method": "r²SCAN", "program": "dft", "energy_above_hull_meV_per_atom": 54, "magnetic_order": "ferrimagnetic"}, "notes_on_the_results": {"notes": ["They are fitted to E = −Σ J e·e over pairs of unit vectors, so a positive J favours parallel spins. There are 25 couplings, out to 7.4 Å, which take in those of longer bonds. Of the couplings, 11 are too small to tell from none, and taken as none. The fit misses the energies by 0.65 meV per spin, where those energies span 50 meV per spin. So large a misfit could hide weak couplings that matter, so the results are rough.", "All of one atom's couplings add up to: Mn2 +41.9, Mn1 +46.1, V +46.1 meV. In such a sum each counts as positive where it favours this order. In the model, parallel spins lie 17 meV per spin above this order, with the structure held.", "Cooled in UppASD, the model ends in a spiral or canted state, 0.05 meV per spin below this order. That gain is only 0.2% of the cooled state's energy. In that state the Mn2–Mn2 pairs at 3.51 Å that are parallel in this order have a mean cosine of +0.76, and the Mn2–V pairs at 3.71 Å that are parallel in this order have a mean cosine of +0.94. That is so near to this order that it counts as the same.", "In a classical Monte Carlo (UppASD) it orders at 94 K, against 175 K in mean field. Couplings that oppose this order cancel 34% of those that favour it. The Monte Carlo's figure is sensitive to errors in that share. In a ferrimagnet the Curie–Weiss temperature describes only the susceptibility far above the transition, and says little about the transition itself. But the spins that order there have next to no net moment, which lies on others that would order lower, so that is no Curie temperature.", "Since this order isn't stable in the model, it has no magnons.", "With the same couplings, quantum spins that all had one S would have mean-field and Curie–Weiss temperatures (S + 1)/S times as large as these classical ones. But the model's moments differ in size, and if the real spins do too, no such factor holds.", "The remaining notes are on the crystal's structure and ground state.", "The crystal's relaxation began in space group R-3m with 14 atoms in the primitive cell, and didn't keep that symmetry.", "Against the structure on which the magnetic orders were first compared, the lowest one's relaxation strains the crystal by up to 7.6% and shifts atoms by up to 0.14 Å.", "Calculated moments can open a gap as narrow as this crystal's in one that is really a metal, as r²SCAN's do in TaSe₂, though a real gap may also be wider."]}, "run_times": {"this_property": ["r²SCAN single point, 43 runs (spin-polarised): from 9 s (14 atoms, 72 k-points) to 79 s (28 atoms, 48 k-points) on 16 vCPUs (AMD EPYC), summing to 23 min.", "UppASD, classical Heisenberg Monte Carlo temperature scan with the model's ground state (4 spins and 37 couplings per cell, supercells of some thousands of spins): 38 s on 16 vCPUs (AMD EPYC).", "Together these used 6.2 vCPU-hours."]}}